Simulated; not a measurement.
{"formula": "SnV3O8", "space_group": "Cm", "property": "band gap", "method": {"name": "HSE06, without phonons or spin–orbit coupling, but for the values that name the coupling", "program": "dft", "known_error": "In our tests on seven magnetic oxides of Ti or V, HSE06's gap was 0.9 to 2.2 eV wider than the measured one."}, "notes": ["HSE06 can hold up moments and open a false gap in a compound that is really a metal, as many with one d electron or a mixed valence are.", "That is with the moments along c, and is only an estimate, since a magnet's band edges may be other states in the two methods.", "Coordinates of k are in the reciprocal axes of the conventional cell.", "The remaining notes are on the crystal's structure and ground state.", "Another structure of this formula, one from Alexandria in space group P2, lies 34 meV per atom below the crystal.", "r²SCAN+U can choose the wrong magnetic order, or give one to a crystal that really has none.", "A U can give moments to a compound with one d electron that really has none, as it does the metal SrVO₃, and VO₂, whose ions really pair."], "structure": {"cell": {"a": 12.307, "b": 3.791, "c": 6.545, "beta": 106.84}, "sites": [["Sn", "2a", 0, 0, 0], ["V", "2a", 0.0944, 0, 0.5821], ["V", "2a", 0.2945, 0, 0.9744], ["V", "2a", 0.3952, 0, 0.563], ["O", "2a", 0.0702, 0, 0.3142], ["O", "2a", 0.1415, 0, 0.9175], ["O", "2a", 0.2566, 0, 0.6703], ["O", "2a", 0.337, 0, 0.3041], ["O", "2a", 0.4577, 0, 0.9442], ["O", "2a", 0.5587, 0, 0.5998], ["O", "2a", 0.8306, 0, 0.0026], ["O", "2a", 0.938, 0, 0.6419]], "relaxed_in": "r²SCAN+U (U = 1 eV on V)", "starting_structure": "a calculated one from the Alexandria database"}, "values": {"band_gap_eV": 1.34, "gap_type": "direct", "valence_top_at": "zone-boundary point k = (1, 0, −0.5)", "conduction_bottom_at": "zone-boundary point k = (1, 0, −0.5)", "least_direct_gap_eV": 1.34, "band_gap_with_spin_orbit_eV": 1.33, "sizes_of_the_largest_moments_within_atomic_spheres_μB": {"V": 0.87}}, "ground_state": {"method": "r²SCAN+U", "program": "dft", "energy_above_hull_meV_per_atom": 71, "band_gap_eV": 0.49, "band_gap_with_spin_orbit_eV": 0.49, "magnetic_order": "ferromagnetic"}, "notes_on_the_results": {"notes": ["Both edges belong to the majority spin.", "The gap with spin–orbit coupling is HSE06's, less the 0.01 eV that the coupling takes from the gap in r²SCAN+U on this structure."]}, "run_times": {"this_property": ["HSE06 single point with band energies (12 atoms, 72 k-points, bands at 5 k-points, spin-polarised): 59 s on 16 vCPUs (AMD EPYC)."]}}